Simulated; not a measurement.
{"title": "On amorphous HfOF₂, SiHCl(CH₃)₂ hands one Cl to one Hf atom, and leaves with one of the surface's halogen atoms", "sort": "barrier of a ligand exchange", "process": "A model of a step in thermal atomic layer etching. Materials and reagents are varied systematically, so this pair needn't be a known or workable etch.", "equation": "F* + SiHCl(CH₃)₂ → Cl* + SiHF(CH₃)₂", "notation": "A star marks what is bound to the surface. Each gas is the one written molecule, though some would condense or form dimers, as those of Al and Ga do strongly.", "surface": "amorphous HfOF₂. The reacting atom is one of the top Hf atoms, chosen for its bonds to F. It starts with 6 F as neighbours, of which 1 F is terminal. Only paths that hand the ligand to that atom were searched. A deeper search found a form 0.24 eV lower in r²SCAN+rVV10, from which no path was sought.", "series": [{"series": "On fluorides and fluorinated surfaces, SiHCl(CH₃)₂ hands one Cl to a metal atom, and leaves with one of the surface's halogen atoms", "what_changes": "the surface", "here": "amorphous HfOF₂"}, {"series": "On amorphous HfOF₂, a reagent hands one Cl to one Hf atom, and leaves with one of the surface's halogen atoms", "what_changes": "the reagent", "here": "SiHCl(CH₃)₂"}, {"series": "On amorphous HfOF₂, a compound of Si hands one Cl to one Hf atom, and leaves with one of the surface's halogen atoms", "what_changes": "the ligands that stay", "here": "SiHCl(CH₃)₂"}], "method": {"slab": "The slab is the lowest of 16 melts that were quenched within about 25 ps by the learned potential PET-MAD with D3(BJ). Both its sides were relaxed in r²SCAN+rVV10 before its lowest atoms were held. For this record DFT relaxed all but the 36 held atoms of the slab's 104 (Hf₂₆O₂₆F₅₂), in a periodic cell of 11.80 by 11.80 Å at 90° (1.39 nm²) that is 30 Å high.", "dft": "Plane-wave PAW DFT, with a cutoff of 570 eV (around which the plane waves fade out), the Γ point alone, Gaussian smearing of 0.02 eV and a dipole correction. Each gas is one molecule in a box, at the same cutoff. Structures were converged on r²SCAN+rVV10's own forces, to 0.03 eV/Å unless a doubt says otherwise, by our optimiser, in which a learned potential only chooses the next point. Each energy is then a single point with a search for lower electronic states, magnetic ones included. The values in HSE06-D3(BJ), rev-vdW-DF2, RPBE and ωB97M-V are such single points on r²SCAN+rVV10's structures, and not those methods' own minima or saddles. RPBE has no dispersion term, so can put a state that dispersion binds, as it does a large adsorbed molecule, far too high. The values on a finer k-mesh are single points on the same structures.", "search": "Paths were searched with the potential PET-MAD (PET-MAD-S 1.6, learned from r²SCAN without spin), with D3(BJ) added. From 15 choices of reacting atoms it relaxed 224 poses with the bonds half made, tried to climb from 32 of them to saddles, and drove the bonds from 20 other starts, and found 24 paths, repeats included. The choices were of these sorts: Si goes to a terminal F of the same Hf atom; Si goes to a bridging F of the same Hf atom; Si goes to a terminal F that isn't bonded to that Hf atom; Si goes to a bridging F that isn't bonded to that Hf atom. 7 of the lowest paths were then tried in DFT. The record gives one that runs downhill from the gas if there is one, and otherwise the lowest, preferring those without side reactions. Each saddle has a negative curvature in DFT, and was followed down on both sides. A lower path, or another reaction altogether, may exist. Any barrier between the gas and the path's start wasn't searched for in DFT. Where a path's products lie above its saddle, it was ranked mostly by their energy in the potential. The potential also searched for deeper bound states, from about 30 starts in which the ligand had already passed.", "zero_point_terms": "They are harmonic, from the vibrations of 18 atoms at and around the reacting bonds, with all the others held.", "warnings": "The optimiser's points go through the program's interface for dynamics, which can warn of a trajectory's energy whenever the search jumps to an unrelated structure. A real change of electronic state at a given structure shows against its single point, and is then listed as a doubt."}, "known_errors": ["This sort missed our check against the temperatures at which chlorosilanes begin to exchange Cl for F on fluoride powders, which tests only an order. Over 14 cases, the path's highest point over the free reagent in r²SCAN+rVV10 put 16 of 22 like pairs (73%) in the measured order, where the mark was 75% and chance gives 50%. No other reagent or sort of surface was tested. Si(CH₃)₄, which doesn't react, lay above SiCl₄ on 5 of the 5 fluorides that have both values, where the mark was 5 of 6. No single step's measured barrier was found.", "A search with twice the effort and another seed led DFT to a highest saddle or a product over 0.1 eV lower in 8 of 28 repeated cases (by up to 1.19 eV), and to another sort of outcome in 3. On bare oxides alone, it found a lower one in 4 of 7. A finer k-mesh changed 14 cases' energies by 0.003 eV on average (0.4% of their mean size), and by at most 0.01.", "Molecules and crystals passed our check of the changes between like cases, against measured or tabulated enthalpies, which include the vibrations that these energies lack. r²SCAN+rVV10's mean errors, with their shares of the enthalpies' mean size, were 0.17 eV (5%) for 19 sublimations of halides, 0.10 eV (9%) for 13 gaseous dimers and adducts, 0.31 eV (33%) for 9 gas reactions that each exchange two to four F for Cl (half of it from InF₃ alone) and 0.33 eV (35%) for 4 reactions that form gaseous acetylacetonates. In the first two groups its values mostly lie above the enthalpies. On r²SCAN+rVV10's structures the four shares were 4, 8, 50 and 52% in HSE06-D3(BJ); 11, 10, 39 and 46% in rev-vdW-DF2; 43, 42, 41 and 53% in RPBE; 4, 5, 35 and 24% in ωB97M-V.", "Energies are electronic ones, extrapolated to no smearing, with no zero-point, thermal or entropy terms and no spin–orbit coupling. They hold for this slab and coverage, and the slab's size wasn't varied for this case."], "doubts": ["An amorphous surface has many unlike sites, and this is one site of one small model.", "Some of these results are doubtful; see the notes after them."], "reacting_bonds": {"site_and_mechanism": "Si goes to a terminal F of the same Hf atom", "bonds_to_form": ["Cl107–Hf59", "Si105–F48"], "bonds_to_break": ["Si105–Cl107"], "bonds_free_to_break_or_stay": ["F48–Hf59"]}, "outcome": "Two saddles were found on the path. Off this path, a larger rise is the leaving molecule's desorption (with any later settling of the surface), after the exchange, from the most strongly bound state that a separate search found.", "values": [{"quantity": "barrier", "definition": "The energy of saddle 2 less that of the adsorbed complex. It's the path's largest rise from a minimum to a later saddle. The path itself starts 0.51 eV above the latter, and no barrier between those two was calculated.", "eV": {"r²SCAN+rVV10": 1.03, "HSE06-D3(BJ)": 1.06, "rev-vdW-DF2": 0.9, "RPBE": 0.49, "ωB97M-V": 1.04, "r²SCAN+rVV10 on a finer k-mesh": 1.03}, "agreement": "The slab's 4 methods with dispersion span 0.16 eV, or 16% of r²SCAN+rVV10's value.", "zero_point_term_to_add_eV": {"r²SCAN+rVV10": 0.0}}, {"quantity": "saddle's energy from the gas", "definition": "The energy of saddle 2 less that of the reactants apart. It's negative where the saddle lies below the gas's level.", "eV": {"r²SCAN+rVV10": 0.04, "HSE06-D3(BJ)": 0.07, "rev-vdW-DF2": 0.16, "RPBE": 0.89, "ωB97M-V": 0.02, "r²SCAN+rVV10 on a finer k-mesh": 0.04}, "agreement": "The slab's 4 methods with dispersion agree on the sign, and span 0.14 eV. RPBE, without dispersion, has the same sign as r²SCAN+rVV10.", "zero_point_term_to_add_eV": {"r²SCAN+rVV10": 0.04}}, {"quantity": "reverse barrier", "definition": "The energy of saddle 2 less that of the path's end. It's the largest such rise on the way back from the path's end.", "eV": {"r²SCAN+rVV10": 0.85, "HSE06-D3(BJ)": 0.87, "rev-vdW-DF2": 0.78, "RPBE": 0.71, "ωB97M-V": 0.87, "r²SCAN+rVV10 on a finer k-mesh": 0.85}, "agreement": "The slab's 4 methods with dispersion span 0.09 eV, or 11% of r²SCAN+rVV10's value.", "zero_point_term_to_add_eV": {"r²SCAN+rVV10": -0.01}}, {"quantity": "largest rise", "definition": "Each method's own largest rise from one state to a later one, between the reactants and the products, among the path's states that it calculated. In r²SCAN+rVV10 it's from the adsorbed complex to saddle 2.", "eV": {"r²SCAN+rVV10": 1.03, "HSE06-D3(BJ)": 1.06, "rev-vdW-DF2": 0.9, "RPBE": 0.89, "ωB97M-V": 1.04, "r²SCAN+rVV10 on a finer k-mesh": 1.03}, "agreement": "The slab's 4 methods with dispersion span 0.16 eV, or 16% of r²SCAN+rVV10's value.", "zero_point_term_to_add_eV": {"r²SCAN+rVV10": 0.0}}, {"quantity": "adsorption energy", "definition": "The energy of the adsorbed complex less that of the reactants apart. It's negative where the gas binds, before it reacts. Only places near the reacting sites were searched.", "eV": {"r²SCAN+rVV10": -1.0, "HSE06-D3(BJ)": -0.99, "rev-vdW-DF2": -0.74, "RPBE": 0.41, "ωB97M-V": -1.02, "r²SCAN+rVV10 on a finer k-mesh": -1.0}, "agreement": "The slab's 4 methods with dispersion agree on the sign, and span 0.28 eV, or 28% of r²SCAN+rVV10's value. RPBE, without dispersion, has the opposite sign to r²SCAN+rVV10.", "zero_point_term_to_add_eV": {"r²SCAN+rVV10": 0.04}}, {"quantity": "reaction energy", "definition": "The energy of the products apart less that of the reactants apart. It's negative where the step releases energy. The surface after was relaxed from this path's end, and may not be in its lowest form.", "eV": {"r²SCAN+rVV10": -0.13, "HSE06-D3(BJ)": -0.13, "rev-vdW-DF2": -0.09, "RPBE": -0.03, "ωB97M-V": -0.13, "r²SCAN+rVV10 on a finer k-mesh": -0.13}, "agreement": "The slab's 4 methods with dispersion agree on the sign, and span 0.04 eV, or 31% of r²SCAN+rVV10's value.", "zero_point_term_to_add_eV": {"r²SCAN+rVV10": 0.0}}, {"quantity": "reaction energy before anything leaves", "definition": "The energy of the path's end less that of the reactants apart.", "eV": {"r²SCAN+rVV10": -0.82, "HSE06-D3(BJ)": -0.8, "rev-vdW-DF2": -0.61, "RPBE": 0.19, "ωB97M-V": -0.86, "r²SCAN+rVV10 on a finer k-mesh": -0.82}, "agreement": "The slab's 4 methods with dispersion agree on the sign, and span 0.25 eV, or 30% of r²SCAN+rVV10's value. RPBE, without dispersion, has the opposite sign to r²SCAN+rVV10.", "zero_point_term_to_add_eV": {"r²SCAN+rVV10": 0.04}}, {"quantity": "desorption energy of what leaves", "definition": "The energy of the products apart less that of the path's end. It includes the surface's relaxation afterwards, and no barrier to it was searched for.", "eV": {"r²SCAN+rVV10": 0.69, "HSE06-D3(BJ)": 0.67, "rev-vdW-DF2": 0.52, "RPBE": -0.22, "ωB97M-V": 0.73, "r²SCAN+rVV10 on a finer k-mesh": 0.68}, "agreement": "The slab's 4 methods with dispersion agree on the sign, and span 0.21 eV, or 30% of r²SCAN+rVV10's value. RPBE, without dispersion, has the opposite sign to r²SCAN+rVV10.", "zero_point_term_to_add_eV": {"r²SCAN+rVV10": -0.04}}, {"quantity": "reaction energy once the surface has settled", "definition": "The same equation's energy, with the surface after in the lowest form that a separate search found for the ligand on that atom. It was relaxed by DFT, at a cutoff of 570 eV throughout, and no path to it was calculated. This record's doubts don't cover that form. It counts from the lower form of the starting surface, and not from the path's own. Any moves count from a rebuilt surface, 0.24 eV below the prepared one in r²SCAN+rVV10, in which the Hf atom has moved 2.1 Å and has 6 F and 1 O as neighbours. r²SCAN+rVV10 chose those forms, and in RPBE the path's own starting surface is lower, and in RPBE the path's own product is lower.", "eV": {"r²SCAN+rVV10": -0.15, "rev-vdW-DF2": -0.1, "RPBE": -0.03, "HSE06-D3(BJ)": -0.15, "ωB97M-V": -0.15}, "agreement": "The slab's 4 methods with dispersion agree on the sign, and span 0.05 eV, or 33% of r²SCAN+rVV10's value."}, {"quantity": "energy of the deepest bound state that a separate search found", "definition": "From the reactants apart. The potential proposed it, and DFT relaxed it. The way into it wasn't calculated. In it the exchange is done, and the molecule that is to leave is still adsorbed. It has the bonds F48–Hf53 2.18, F48–Si105 1.70, Hf59–Cl107 2.33, Si105–H106 1.48, Si105–C108 1.83 and Si105–C112 1.84 Å.", "eV": {"r²SCAN+rVV10": -1.41, "HSE06-D3(BJ)": -1.39, "rev-vdW-DF2": -1.12, "RPBE": -0.21, "ωB97M-V": -1.43, "r²SCAN+rVV10 on a finer k-mesh": -1.41}, "agreement": "The slab's 4 methods with dispersion agree on the sign, and span 0.31 eV, or 22% of r²SCAN+rVV10's value. RPBE, without dispersion, has the same sign as r²SCAN+rVV10."}, {"quantity": "rise from that state", "definition": "The energy of the leaving gas and the surface after the step, less that state's. It is the leaving molecule's desorption (with any later settling of the surface), after the exchange, from the most strongly bound state that a separate search found. It matters only if the molecule reaches that state. The other values count from the path's own states.", "eV": {"r²SCAN+rVV10": 1.28, "HSE06-D3(BJ)": 1.25, "rev-vdW-DF2": 1.03, "RPBE": 0.18, "ωB97M-V": 1.3, "r²SCAN+rVV10 on a finer k-mesh": 1.28}, "agreement": "The slab's 4 methods with dispersion span 0.27 eV, or 21% of r²SCAN+rVV10's value."}], "rate_constants": {"about": "log₁₀ of rates in s⁻¹ over one saddle at one site, by harmonic transition-state theory. Each takes its method's energies, and r²SCAN+rVV10's quantum vibrations of the atoms that the zero-point terms cover, with those under 50 cm⁻¹ raised to that. The spread is that of the methods with dispersion. It isn't the whole error, since tunnelling, other paths, anharmonic motion and the other atoms' entropy are left out. None is given where a barrier is too low for the theory, or from a molecule that the method binds by under 3kT. They haven't been checked against measurements, and aren't rates of growth or etching.", "tables": [{"of": "From the gas over saddle 2. It's for a free site and an ideal gas at 1 Torr, and holds while adsorbed molecules mostly desorb again. None is given where they would mostly fill the site.", "rates": [{"celsius": 150, "log10_per_second": {"r²SCAN+rVV10": -1.3, "HSE06-D3(BJ)": -1.7, "rev-vdW-DF2": -2.8, "RPBE": -11.5, "ωB97M-V": -1.0}, "spread_in_decades": 1.8}, {"celsius": 250, "log10_per_second": {"r²SCAN+rVV10": -1.0, "HSE06-D3(BJ)": -1.3, "rev-vdW-DF2": -2.2, "RPBE": -9.3, "ωB97M-V": -0.8}, "spread_in_decades": 1.4}, {"celsius": 350, "log10_per_second": {"r²SCAN+rVV10": -0.8, "HSE06-D3(BJ)": -1.1, "rev-vdW-DF2": -1.8, "RPBE": -7.7, "ωB97M-V": -0.6}, "spread_in_decades": 1.2}]}, {"of": "From the adsorbed complex over saddle 2. The molecule can desorb instead, so this doesn't rank gases by how readily they react.", "rates": [{"celsius": 150, "log10_per_second": {"r²SCAN+rVV10": -0.2, "HSE06-D3(BJ)": -0.5, "rev-vdW-DF2": 1.4, "RPBE": null, "ωB97M-V": -0.2}, "spread_in_decades": 1.9}, {"celsius": 250, "log10_per_second": {"r²SCAN+rVV10": 2.2, "HSE06-D3(BJ)": 1.9, "rev-vdW-DF2": 3.4, "RPBE": null, "ωB97M-V": 2.1}, "spread_in_decades": 1.5}, {"celsius": 350, "log10_per_second": {"r²SCAN+rVV10": 3.7, "HSE06-D3(BJ)": 3.5, "rev-vdW-DF2": 4.8, "RPBE": null, "ωB97M-V": 3.7}, "spread_in_decades": 1.3}]}, {"of": "Backwards from the path's end over saddle 2. The molecule can desorb instead, so this doesn't rank gases by how readily they react.", "rates": [{"celsius": 150, "log10_per_second": {"r²SCAN+rVV10": 2.2, "HSE06-D3(BJ)": 2.0, "rev-vdW-DF2": 3.1, "RPBE": null, "ωB97M-V": 2.0}, "spread_in_decades": 1.1}, {"celsius": 250, "log10_per_second": {"r²SCAN+rVV10": 4.1, "HSE06-D3(BJ)": 3.9, "rev-vdW-DF2": 4.9, "RPBE": null, "ωB97M-V": 4.0}, "spread_in_decades": 1.0}, {"celsius": 350, "log10_per_second": {"r²SCAN+rVV10": 5.4, "HSE06-D3(BJ)": 5.3, "rev-vdW-DF2": 6.1, "RPBE": null, "ωB97M-V": 5.3}, "spread_in_decades": 0.8}]}]}, "notes": ["Where two minima follow each other on the path, the saddle between them wasn't located. They can differ in conformation or in bonding."], "states": {"about": "All of these are r²SCAN+rVV10's, unless a key names another method. An atom's number is its place in the cell, and a bonded neighbour is any atom within about 1.3 times the sum of the covalent radii, which at a saddle can be a mere contact. Energies count from the surface before the step, with any arriving gas far away. An imaginary wavenumber is from DFT's curvature along a direction that the optimiser's model gave, so its size is a lower limit. A slab's gap and edges are those of the whole thin slab at its k-points, surface states and underside included, so they aren't the material's own. Where a molecule has no bound empty level, its LUMO is a state of its box. The dipole is the whole cell's, and is positive where its positive end is on top.", "in_order": [{"state": "the surface before the step", "is": "a minimum", "lengths_Å": {"F48–Hf59": 1.87}, "bonded_neighbours_Å": {"F48": "Hf59 1.87", "Hf59": "F48 1.87, F14 2.01, F25 2.02, F28 2.05, F40 2.07, F46 2.12"}, "bader_charges_e": {"F48": -0.66, "Hf59": 2.9}, "gap_eV": {"r²SCAN+rVV10": 5.26, "HSE06-D3(BJ)": 6.54}, "band_edges_from_the_vacuum_eV": {"r²SCAN+rVV10": {"highest_filled": -8.98, "lowest_empty": -3.72}, "HSE06-D3(BJ)": {"highest_filled": -9.8, "lowest_empty": -3.26}}, "dipole_e_Å": -0.28}, {"state": "the arriving gas", "is": "a molecule of SiC₂H₇Cl", "lengths_Å": {"Si105–Cl107": 2.07}, "bonded_neighbours_Å": {"Si105": "H106 1.48, C108 1.86, C112 1.86, Cl107 2.07", "Cl107": "Si105 2.07"}, "bader_charges_e": {"Si105": 2.92, "Cl107": -0.8}, "homo_lumo_gap_eV": {"r²SCAN+rVV10": 7.35, "HSE06-D3(BJ)": 7.63}}, {"state": "the adsorbed complex", "is": "a minimum off the path, the lowest that was found with the gas whole, which may lie at another site", "energy_eV": -1.0, "lengths_Å": {"Si105–Cl107": 2.18, "Cl107–Hf53": 2.7, "Cl107–F13": 2.93}, "bonded_neighbours_Å": {"F13": "Hf53 2.06, Hf75 2.25", "Hf53": "O90 1.97, O104 1.99, O89 2.06, O103 2.14, F13 2.06, Cl107 2.70", "Si105": "H106 1.47, C108 1.84, C112 1.85, Cl107 2.18", "Cl107": "Si105 2.18, Hf53 2.70"}, "bader_charges_e": {"F13": -0.76, "Hf53": 2.7, "Si105": 2.88, "Cl107": -0.76, "sum over the atoms from the gas": 0.11}, "gap_eV": {"r²SCAN+rVV10": 5.22, "HSE06-D3(BJ)": 6.49}, "dipole_e_Å": 0.44, "other_bonds_since_the_reactants": "F13–Hf75 and Hf53–Cl107 formed"}, {"state": "the path's start", "is": "a minimum", "energy_eV": -0.49, "lengths_Å": {"Cl107–Hf59": 3.93, "Si105–F48": 3.98, "Si105–Cl107": 2.1, "F48–Hf59": 1.87}}, {"state": "saddle 1", "is": "a saddle", "energy_eV": -0.46, "lengths_Å": {"Cl107–Hf59": 3.18, "Si105–F48": 3.7, "Si105–Cl107": 2.12, "F48–Hf59": 1.88}, "angles_deg": {"Si105–Cl107–Hf59": 105, "F48–Hf59–Cl107": 69, "Cl107–Si105–F48": 55, "Hf59–F48–Si105": 93}, "imaginary_wavenumber_per_cm": 22, "bonded_neighbours_Å": {"F48": "Hf59 1.88", "Hf59": "F48 1.88, F14 2.03, F25 2.04, F40 2.05, F28 2.08, F46 2.13", "Si105": "H106 1.48, C112 1.85, C108 1.85, Cl107 2.12", "Cl107": "Si105 2.12"}, "bader_charges_e": {"F48": -0.68, "Hf59": 2.9, "Si105": 2.9, "Cl107": -0.78}, "gap_eV": {"r²SCAN+rVV10": 4.88, "HSE06-D3(BJ)": 5.98}, "dipole_e_Å": 0.22}, {"state": "intermediate 1", "is": "a minimum", "energy_eV": -0.46, "lengths_Å": {"Cl107–Hf59": 3.02, "Si105–F48": 3.71, "Si105–Cl107": 2.13, "F48–Hf59": 1.88}}, {"state": "intermediate 2", "is": "a minimum", "energy_eV": -0.47, "lengths_Å": {"Cl107–Hf59": 2.81, "Si105–F48": 3.23, "Si105–Cl107": 2.15, "F48–Hf59": 1.9}}, {"state": "saddle 2", "is": "a saddle", "energy_eV": 0.04, "lengths_Å": {"Cl107–Hf59": 2.49, "Si105–F48": 1.97, "Si105–Cl107": 2.49, "F48–Hf59": 2.04}, "angles_deg": {"Si105–Cl107–Hf59": 91, "F48–Hf59–Cl107": 70, "Cl107–Si105–F48": 71, "Hf59–F48–Si105": 125}, "imaginary_wavenumber_per_cm": 158, "bonded_neighbours_Å": {"F48": "Si105 1.97, Hf59 2.04", "Hf59": "F48 2.04, F14 2.06, F25 2.06, F28 2.08, F40 2.08, F46 2.09, Cl107 2.49", "Si105": "H106 1.49, C112 1.85, C108 1.85, F48 1.97, Cl107 2.49", "Cl107": "Si105 2.49, Hf59 2.49"}, "bader_charges_e": {"F48": -0.8, "Hf59": 2.88, "Si105": 2.9, "Cl107": -0.66}, "gap_eV": {"r²SCAN+rVV10": 4.67, "HSE06-D3(BJ)": 5.76}, "dipole_e_Å": 0.27}, {"state": "the path's end", "is": "a minimum", "energy_eV": -0.82, "lengths_Å": {"Cl107–Hf59": 2.34, "Si105–F48": 1.69, "Si105–Cl107": 3.58, "F48–Hf59": 2.26}, "bonded_neighbours_Å": {"F48": "Si105 1.69, Hf59 2.26", "Hf59": "F25 2.04, F14 2.05, F28 2.09, F40 2.12, F46 2.13, F48 2.26, Cl107 2.34", "Si105": "H106 1.48, F48 1.69, C108 1.84, C112 1.84", "Cl107": "Hf59 2.34"}, "bader_charges_e": {"F48": -0.87, "Hf59": 2.84, "Si105": 3.0, "Cl107": -0.61}, "gap_eV": {"r²SCAN+rVV10": 5.18, "HSE06-D3(BJ)": 6.31}, "dipole_e_Å": 0.3}, {"state": "the surface after the step", "is": "a minimum", "lengths_Å": {"Cl107–Hf59": 2.3}, "bonded_neighbours_Å": {"Hf59": "F14 2.01, F25 2.02, F28 2.05, F40 2.06, F46 2.12, Cl107 2.30", "Cl107": "Hf59 2.30"}, "bader_charges_e": {"Hf59": 2.82, "Cl107": -0.58}, "gap_eV": {"r²SCAN+rVV10": 5.23, "HSE06-D3(BJ)": 6.49}, "band_edges_from_the_vacuum_eV": {"r²SCAN+rVV10": {"highest_filled": -8.92, "lowest_empty": -3.69}, "HSE06-D3(BJ)": {"highest_filled": -9.73, "lowest_empty": -3.23}}, "dipole_e_Å": -0.23}, {"state": "the leaving gas", "is": "a molecule of SiC₂H₇F", "lengths_Å": {"Si105–F48": 1.61}, "bonded_neighbours_Å": {"F48": "Si105 1.61", "Si105": "H106 1.49, F48 1.61, C112 1.85, C108 1.85"}, "bader_charges_e": {"F48": -0.88, "Si105": 3.03}, "homo_lumo_gap_eV": {"r²SCAN+rVV10": 7.65, "HSE06-D3(BJ)": 7.99}}]}, "structures": {"about": "Positions in Å of the reacting groups and the atoms that hold them, with the vacuum along +z. The minima and saddles are r²SCAN+rVV10's. The slab is periodic in its plane, so two bonded atoms may be printed a cell apart.", "the path's start": "F14 -1.86 12.49 15.25; F25 -4.43 9.53 15.62; F28 -4.69 12.66 15.11; F40 -1.75 10.00 16.16; F46 -3.00 10.32 13.88; F48 -3.75 11.46 17.58; Hf59 -3.35 11.24 15.76; Si105 -1.28 14.42 18.56; H106 -0.31 15.42 18.06; Cl107 -0.45 12.55 18.07; C108 -1.41 14.47 20.41; H109 -2.07 13.68 20.77; H110 -0.44 14.36 20.88; H111 -1.83 15.43 20.72; C112 -2.93 14.59 17.73; H113 -3.31 15.60 17.88; H114 -2.86 14.44 16.66; H115 -3.65 13.89 18.15", "saddle 1": "F14 -1.89 12.50 15.20; F25 -4.40 9.49 15.63; F28 -4.66 12.64 15.08; F40 -1.77 9.95 16.19; F46 -3.03 10.37 13.92; F48 -4.21 11.38 17.51; Hf59 -3.34 11.23 15.84; Si105 -2.08 14.21 18.60; H106 -0.94 15.10 18.35; Cl107 -1.36 12.28 18.10; C108 -2.53 14.13 20.39; H109 -3.32 13.40 20.56; H110 -1.67 13.86 21.01; H111 -2.89 15.10 20.73; C112 -3.52 14.58 17.50; H113 -3.85 15.61 17.66; H114 -3.25 14.51 16.45; H115 -4.37 13.92 17.71", "saddle 2": "F14 -1.86 12.43 15.23; F25 -4.31 9.37 15.64; F28 -4.60 12.74 15.04; F40 -1.78 9.98 16.16; F46 -3.09 10.43 13.92; F48 -5.03 11.24 17.08; Hf59 -3.42 11.23 15.83; Si105 -5.15 12.29 18.73; H106 -4.48 12.93 19.89; Cl107 -2.77 12.21 18.02; C108 -6.06 10.84 19.45; H109 -6.80 10.44 18.77; H110 -5.36 10.04 19.71; H111 -6.54 11.15 20.38; C112 -6.08 13.61 17.84; H113 -6.63 14.20 18.57; H114 -5.40 14.30 17.33; H115 -6.77 13.21 17.11", "the path's end": "F14 -1.87 12.41 15.23; F25 -4.34 9.44 15.70; F28 -4.57 12.80 15.07; F40 -1.78 9.93 16.04; F46 -3.12 10.43 13.93; F48 -5.43 11.38 16.91; Hf59 -3.43 11.26 15.88; Si105 -6.35 11.96 18.20; H106 -5.39 12.82 18.93; Cl107 -2.78 11.81 18.06; C108 -6.82 10.47 19.17; H109 -7.51 9.84 18.62; H110 -5.94 9.89 19.44; H111 -7.31 10.78 20.10; C112 -7.71 12.98 17.50; H113 -8.37 13.30 18.32; H114 -7.32 13.89 17.03; H115 -8.32 12.43 16.78", "the deeper bound state": "F14 9.96 0.76 15.32; F25 7.42 -2.28 15.67; F28 7.16 0.78 15.09; F40 10.17 -1.75 16.17; F46 8.82 -1.47 13.90; F48 4.69 -3.10 16.49; Hf53 3.69 -2.64 14.61; Hf59 8.55 -0.59 15.78; Si105 4.99 -3.55 18.10; H106 5.67 -2.33 18.61; Cl107 8.09 -0.17 18.02; C108 6.08 -5.01 17.99; H109 5.58 -5.84 17.49; H110 7.00 -4.80 17.44; H111 6.37 -5.34 18.99; C112 3.33 -3.81 18.84; H113 2.83 -4.67 18.38; H114 3.43 -4.01 19.91; H115 2.69 -2.93 18.72"}, "notes_on_the_results": {"doubts": ["The path's start lies 0.51 eV above the adsorbed complex. No path up to it was converged, so a higher saddle may lie there.", "In the adsorbed complex, from which the barrier counts, the gas is bonded to Hf53 and not to the reacting site. It binds there by 1.00 eV in r²SCAN+rVV10, so much of that value may be its release, and not the reaction's own barrier."]}, "run_times": ["search for a molecule's low forms with the learned potential OrbMol-v2, 2 runs (11 atoms): 16 s each on 8 vCPUs (AMD EPYC).", "search for the step's paths with the learned potential PET-MAD and D3(BJ) (115 atoms): 5,310 s on 16 vCPUs (AMD EPYC).", "r²SCAN+rVV10 relaxation, with the learned potential PET-MAD choosing the steps, 15 runs (104 to 115 atoms): 48 to 205 s each on 16 vCPUs (AMD EPYC, AMD EPYC 9755, Intel Xeon, Intel Xeon 6975P-C).", "r²SCAN+rVV10 single point, with a search for lower electronic states, 25 runs (104 to 115 atoms): 112 to 854 s each on 16 vCPUs (AMD EPYC, AMD EPYC 9755, Intel Xeon, Intel Xeon 6975P-C, Intel Xeon Platinum 8375C, Intel Xeon Platinum 8488C).", "r²SCAN+rVV10 relaxation of a molecule in the DFT code, with the learned potential PET-MAD choosing the steps, 3 runs (11 atoms): 23 to 78 s each on 8 vCPUs (AMD EPYC, Intel Xeon).", "r²SCAN+rVV10 single point of a molecule in the DFT code, with a search for lower electronic states, 9 runs (11 atoms): 29 to 97 s each on 8 vCPUs (AMD EPYC, AMD EPYC 9755, Intel Xeon).", "r²SCAN+rVV10 search for saddles and their ends in the DFT code, with the learned potential PET-MAD choosing the steps (115 atoms): 7,028 s on 16 vCPUs (Intel Xeon).", "rev-vdW-DF2 single point of a molecule in the DFT code, with a search for lower electronic states, 4 runs (11 atoms): 20 to 28 s each on 8 vCPUs (AMD EPYC).", "RPBE single point of a molecule in the DFT code, with a search for lower electronic states, 4 runs (11 atoms): 11 to 15 s each on 8 vCPUs (AMD EPYC).", "HSE06-D3(BJ) single point of a molecule in the DFT code, with a search for lower electronic states, 4 runs (11 atoms): 26 to 93 s each on 8 vCPUs (AMD EPYC, Intel Xeon).", "ωB97M-V single point of a molecule in the DFT code, with a search for lower electronic states, 2 runs (11 atoms): 56 to 90 s each on 8 vCPUs (AMD EPYC).", "rev-vdW-DF2 single point, with a search for lower electronic states, 4 runs (104 to 115 atoms): 63 to 138 s each on 16 vCPUs (AMD EPYC, AMD EPYC 9755).", "RPBE single point, with a search for lower electronic states, 4 runs (104 to 115 atoms): 103 to 129 s each on 16 vCPUs (AMD EPYC 9755, Intel Xeon).", "HSE06-D3(BJ) single point, with a search for lower electronic states, 4 runs (104 to 115 atoms): 24 to 26 s each on one H100.", "ωB97M-V single point, with a search for lower electronic states, 4 runs (104 to 115 atoms): 55 to 65 s each on one H100.", "rev-vdW-DF2 single points on 5 structures in the DFT code, with a search for lower electronic states (115 atoms): 551 s on 16 vCPUs (Intel Xeon 6975P-C).", "RPBE single points on 5 structures in the DFT code, with a search for lower electronic states (115 atoms): 446 s on 16 vCPUs (Intel Xeon).", "HSE06-D3(BJ) single points on 5 structures in the DFT code, with a search for lower electronic states (115 atoms): 119 s on one H100.", "ωB97M-V single points on 5 structures in the DFT code, with a search for lower electronic states (115 atoms): 323 s on one H100.", "r²SCAN+rVV10 single points on 5 structures in the DFT code, with a search for lower electronic states (115 atoms): 3,530 s on 16 vCPUs (Intel Xeon 6975P-C).", "r²SCAN+rVV10 force constants by finite differences in the DFT code, 6 runs (104 to 115 atoms): 732 to 2,551 s each on 16 vCPUs (AMD EPYC, AMD EPYC 9755, Intel Xeon, Intel Xeon 6975P-C).", "r²SCAN+rVV10 force constants by finite differences in the DFT code, 2 runs (11 atoms): 246 to 385 s each on 8 vCPUs (AMD EPYC, AMD EPYC 9755).", "search for bound states with the learned potential PET-MAD and D3(BJ) (115 atoms): 521 s on 16 vCPUs (AMD EPYC).", "search for low forms with the learned potential PET-MAD and D3(BJ), 3 runs (99 to 104 atoms): 756 to 4,129 s each on 16 vCPUs (AMD EPYC).", "search for low forms with the learned potential PET-MAD and D3(BJ) (104 atoms): 1,740 s on 32 vCPUs (AMD EPYC).", "r²SCAN+rVV10 relaxation of a molecule in the DFT code, with the learned potential OrbMol-v2 choosing the steps, 2 runs (11 atoms): 19 to 21 s each on 16 vCPUs (AMD EPYC).", "a run of the DFT code that needed more memory, 2 runs (11 atoms): 24 to 42 s each on 8 vCPUs (AMD EPYC).", "ωB97M-V single point of a molecule in the DFT code, with a search for lower electronic states (11 atoms): 19 s on one H100.", "ωB97M-V single point of a molecule in the DFT code, with a search for lower electronic states (11 atoms): 17 s on one H200."]}